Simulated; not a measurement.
{"formula": "Mg3ZnIn2", "space_group": "P4/mmm", "property": "surface energy and work function", "of": {"face": "(1 0 0)", "termination": "half a plane of ZnIn2, with 3 Mg at 1.58 Å beneath it as cut"}, "method": {"name": "r²SCAN on a slab", "program": "dft", "known_error": "In our r²SCAN tests, work functions were 0.2 eV too low on average and up to 0.7 (37 faces of 16 crystals), and five elements' mean surface energies within 21% of measurement; compounds' are untested."}, "notes": ["The surface stress is rough: in our test on one face of a metal, it went from 0.8 to 1.9 N/m with the mesh and the thickness.", "The cut leaves half of one plane on each side, and a face that ends in a whole plane can have very different values.", "The slab is bare and stoichiometric. A learned potential (PET-OMat) chose its cut and starting positions, from which r²SCAN relaxed it. A reconstruction may have been missed, and no other thickness was tried."], "structure": {"cell": {"a": 3.157, "c": 12.618}, "sites": [["Mg", "1a", 0, 0, 0], ["Mg", "2g", 0, 0, 0.3596], ["Zn", "1d", 0.5, 0.5, 0.5], ["In", "2h", 0.5, 0.5, 0.1778]], "relaxed_in": "r²SCAN", "starting_structure": "a calculated one from the Alexandria database", "slab": {"atoms": 60, "thickness_A": 15.8, "surface_cell": {"a": 3.16, "b": 25.24, "gamma": 90.0}}}, "values": {"surface_energy_J_per_m2": 0.69, "work_function_eV": 3.97, "tensile_surface_stress_averaged_over_directions_N_per_m": 0.8, "outer_atoms_move_out_from_slab_middle_A": {"Zn": -0.34, "In": -0.13}}, "ground_state": {"method": "r²SCAN", "program": "dft", "energy_above_hull_meV_per_atom": 37, "magnetic_order": "none"}, "notes_on_the_results": {"notes": ["The cut breaks 20.1 Mg–In (3.17 to 3.20 Å), 10.0 Mg–Zn (2.85 Å), 7.5 Mg–Mg (3.16 Å), 5.0 In–In (3.16 Å) and 2.5 Zn–Zn (3.16 Å) bonds per nm², for the two new faces together.", "Another cut of this face gives 0.71 J/m², as the mean of its two sides."]}, "run_times": {"this_property": ["The learned potential PET-OMat, first guess at the structure, which DFT may not use (6 atoms): 8 s on 4 vCPUs (AMD EPYC).", "The learned potential PET-OMat, screening and relaxations of candidate slabs, 3 runs (at most 112 atoms): from 26 s (1 face) to 5.2 min (14 faces) on 16 vCPUs (AMD EPYC), summing to 7.1 min.", "r²SCAN relaxation in a fixed cell, 4 runs (cell with vacuum): from 16 s (12 atoms, 72 k-points, 4 steps) to 90 s (60 atoms, 24 k-points, 7 steps) on 16 vCPUs, summing to 3.3 min.", "r²SCAN relaxation in a fixed cell, 2 runs (6 atoms, 144 k-points, cell with vacuum, 4 steps): 38 to 40 s each on 4 vCPUs (Intel Xeon).", "r²SCAN single point, 6 runs: from 10 s (12 atoms, 162 k-points, cell with vacuum) to 2.1 min (60 atoms, 54 k-points, cell with vacuum) on 16 vCPUs, summing to 3.9 min.", "r²SCAN single point, 5 runs (6 atoms): from 29 s (324 k-points, cell with vacuum) to 64 s (1,872 k-points) on 4 vCPUs (Intel Xeon), summing to 3.3 min.", "Together these used 4.1 vCPU-hours.", "These runs were for 6 cuts of its faces together."]}}